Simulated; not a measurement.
{"formula": "Mg2NH", "space_group": "I4_1/amd", "property": "relaxed structure and formation energy", "method": {"name": "r²SCAN", "program": "dft", "known_error": "On compounds other than oxides and halides in our tests, it missed measured formation enthalpies by 0.06 eV per atom and volumes by 1.6% on average. Its competing phases and elements may have used any of our builds. Put on one zero, their energies agreed within 0.13 meV per atom in nine of ten, but about one magnetic run in fifty ended in another state."}, "notes": ["A learned potential took the relaxation's first steps, and DFT finished it. No distortion of lower symmetry was looked for, except any that an order of spins or orbitals brings, so the crystal may be unstable against one.", "The hull is built from a list of measured and predicted phases of these elements, in the same method. Most of those were relaxed by a learned potential and then loosely by DFT, which in a few left the potential's cell as it was.", "The formation energy leaves out zero-point energy, which matters with so much hydrogen.", "The formation energy is relative to hcp Mg, N₂ molecules and H₂ molecules.", "The gap in r²SCAN is typically 20 to 30% too narrow, by our tests."], "structure": {"origin_choice": 2, "cell": {"a": 4.16, "c": 9.886}, "sites": [["Mg", "8e", 0, 0.25, 0.0908], ["N", "4a", 0, 0.75, 0.125], ["H", "4b", 0, 0.25, 0.375]], "relaxed_in": "r²SCAN", "before_relaxation": {"source": "a guess, made by putting other elements into another crystal's structure, and relaxing or resizing it with learned potentials", "space_group": "I4_1/amd", "origin_choice": 2, "cell": {"a": 4.143, "c": 9.904}, "sites": [["Mg", "8e", 0, 0.25, 0.0904], ["N", "4a", 0, 0.75, 0.125], ["H", "4b", 0, 0.25, 0.375]]}}, "values": {"formation_energy_eV_per_atom": -0.734, "energy_above_hull_meV_per_atom": 0, "cohesive_energy_eV_per_atom": 3.37, "band_gap_eV": 3.19, "gap_is_direct": false, "least_direct_gap_eV": 3.23, "density_g_per_cm3": 2.47, "volume_Å3_per_atom": 10.69, "magnetic_order": "none", "dimensions_of_bonding": 3, "is_polar": false, "nearest_neighbours_Å": {"Mg–H": 2.11, "Mg–N": 2.11}, "neighbours": {"Mg": "2 H at 2.11 Å and 3 N (2 at 2.11 and 1 at 2.13 Å) [MgH₂N₃ square pyramid]", "N": "6 Mg (4 at 2.11 and 2 at 2.13 Å)", "H": "4 Mg at 2.11 Å"}, "shortest_distances_of_other_pairs_Å": {"Mg–Mg": 2.75}, "lowest_mixture_of_other_formulas": [{"formula": "Mg3NH3", "space_group": "Pm-3m", "share_of_atoms": 0.583, "formation_energy_eV_per_atom": -0.551, "structure_is_by_analogy": true}, {"formula": "Mg3N2", "space_group": "Ia-3", "share_of_atoms": 0.417, "formation_energy_eV_per_atom": -0.922, "structure_is_from": "the Materials Project"}], "energy_above_that_mixture_meV_per_atom": -28}, "notes_on_the_results": {"notes": ["Through its 3 N and 2 H, Mg shares edges with 6 Mg, and corners with 9 Mg (Mg–N/H–Mg 99 to 180°).", "Learned potentials relaxed some other structures of this formula and put them higher, and DFT didn't calculate them, so one may still be lower. The nearest are in space groups Pmmn, R-3m and Fd-3m, and are estimated to lie about 50, 90 and 95 meV per atom higher.", "The relaxed crystal is itself among the listed phases, one built by analogy with a form of Mg₂NF.", "No moments survive from a start with parallel spins.", "The band gap is indirect, from a point near k = (0.2, 0.2, 0) to a point near k = (0.52, 0, 0.01). The least direct gap lies at a point near k = (0.52, 0, 0.01). Here k is in the reciprocal axes of the conventional cell."]}, "run_times": {"relaxation_and_ground_state": ["The learned potential PET-MAD, first guess at the structure, which DFT may not use (8 atoms): 11 s on 4 vCPUs (AMD EPYC).", "r²SCAN single point, 2 runs (8 atoms): 5 s (512 k-points) and 6 s (128 k-points, spin-polarised) on 4 vCPUs (Intel Xeon).", "r²SCAN relaxation (8 atoms, 128 k-points, 6 steps): 6 s on 4 vCPUs (Intel Xeon).", "r²SCAN single point with band energies, 3 runs (8 atoms, 128 k-points): from 4 s (bands at 22 k-points) to 5 s (bands at 33 k-points) on 4 vCPUs, summing to 14 s.", "Together these used 2.8 vCPU-minutes."]}}